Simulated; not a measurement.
{"formula": "Rb2SiS3", "space_group": "C2/m", "property": "infrared spectrum", "method": {"name": "r²SCAN+rVV10, from the harmonic vibrations at Γ and the Born charges, with the response to a field in r²SCAN", "program": "dft", "known_error": "In our tests of r²SCAN on 200 measured infrared and Raman lines of 41 crystals, half of the frequencies were within 1.6% and nine in ten within 7%, soft ones worst, but no intensity was compared with a measurement."}, "notes": ["By symmetry, the optical modes are 11Ag + 7Bg, seen in Raman spectra alone; and 5Au + 10Bu, seen in infrared spectra alone.", "Only a few kinds of bond are examined in naming a mode's motion, so it may also stretch others.", "The lines are at their harmonic, transverse frequencies. Stability away from Γ wasn't calculated. Intensities are areas, averaged over directions and for a mole of the formula as it's written. A relative one has the largest as 100, and is null where symmetry forbids the line. Brackets give the direction of the field that is absorbed. Only the main shares of the kinetic energy are given.", "The remaining notes are on the crystal's structure and ground state.", "The gap in r²SCAN+rVV10 is typically 20 to 30% too narrow, by our tests."], "caution": "Some of these results are doubtful; see the notes after them.", "structure": {"cell": {"a": 13.145, "b": 6.821, "c": 9.48, "beta": 124.97}, "sites": [["Rb", "4i", 0.0809, 0, 0.3615], ["Rb", "4i", 0.303, 0, 0.1868], ["Si", "4i", 0.3844, 0, 0.8207], ["S", "4g", 0, 0.2627, 0], ["S", "4i", 0.2106, 0, 0.7773], ["S", "4i", 0.389, 0, 0.6059]], "relaxed_in": "r²SCAN+rVV10", "starting_structure": "a measured one from the Crystallography Open Database"}, "values": {"infrared_active_lines": 15, "strongest_line_cm-1": 491, "its_intensity_km_per_mol": 581, "total_intensity_km_per_mol": 1578, "highest_polar_longitudinal_frequency_cm-1": 626, "lines": [{"frequency_cm-1": 35, "symmetry": "Bg", "relative_intensity": null, "raman_active": true, "kinetic_energy": "Rb 55%, S 43%"}, {"frequency_cm-1": 55, "symmetry": "Ag", "relative_intensity": null, "raman_active": true, "kinetic_energy": "Rb 95%"}, {"frequency_cm-1": 55, "symmetry": "Bg", "relative_intensity": null, "raman_active": true, "kinetic_energy": "Rb 77%, S 21%"}, {"frequency_cm-1": 58, "symmetry": "Au (∥ b)", "relative_intensity": 0, "raman_active": false, "kinetic_energy": "Rb 88%"}, {"frequency_cm-1": 61, "symmetry": "Bu (⊥ b)", "relative_intensity": 5, "raman_active": false, "kinetic_energy": "Rb 50%, S 45%"}, {"frequency_cm-1": 64, "symmetry": "Ag", "relative_intensity": null, "raman_active": true, "kinetic_energy": "Rb 86%"}, {"frequency_cm-1": 76, "symmetry": "Bu (⊥ b)", "relative_intensity": 0, "raman_active": false, "kinetic_energy": "Rb 91%"}, {"frequency_cm-1": 79, "symmetry": "Ag", "relative_intensity": null, "raman_active": true, "kinetic_energy": "Rb 98%"}, {"frequency_cm-1": 81, "symmetry": "Bu (⊥ b)", "relative_intensity": 1, "raman_active": false, "kinetic_energy": "Rb 77%, S 19%"}, {"frequency_cm-1": 84, "symmetry": "Ag", "relative_intensity": null, "raman_active": true, "kinetic_energy": "Rb 96%"}, {"frequency_cm-1": 95, "symmetry": "Bg", "relative_intensity": null, "raman_active": true, "kinetic_energy": "S 59%, Rb 41%"}, {"frequency_cm-1": 98, "symmetry": "Au (∥ b)", "relative_intensity": 14, "raman_active": false, "kinetic_energy": "S 44%, Rb 42%", "motion": "shifts Si₂S₆ groups"}, {"frequency_cm-1": 108, "symmetry": "Bg", "relative_intensity": null, "raman_active": true, "kinetic_energy": "S 67%, Rb 23%", "motion": "turns Si₂S₆ groups"}, {"frequency_cm-1": 116, "symmetry": "Bu (⊥ b)", "relative_intensity": 12, "raman_active": false, "kinetic_energy": "Rb 48%, S 38%"}, {"frequency_cm-1": 129, "symmetry": "Ag", "relative_intensity": null, "raman_active": true, "kinetic_energy": "S 69%, Rb 17%", "motion": "turns Si₂S₆ groups"}, {"frequency_cm-1": 134, "symmetry": "Bu (⊥ b)", "relative_intensity": 8, "raman_active": false, "kinetic_energy": "S 80%, Rb 16%", "motion": "bends Si₂S₆ groups"}, {"frequency_cm-1": 140, "symmetry": "Au (∥ b)", "relative_intensity": 0, "raman_active": false, "kinetic_energy": "S 89%", "motion": "bends Si₂S₆ groups"}, {"frequency_cm-1": 167, "symmetry": "Bg", "relative_intensity": null, "raman_active": true, "kinetic_energy": "S 96%", "motion": "bends Si₂S₆ groups"}, {"frequency_cm-1": 180, "symmetry": "Ag", "relative_intensity": null, "raman_active": true, "kinetic_energy": "S 86%", "motion": "bends Si₂S₆ groups"}, {"frequency_cm-1": 192, "symmetry": "Au (∥ b)", "relative_intensity": 2, "raman_active": false, "kinetic_energy": "S 90%", "motion": "bends Si₂S₆ groups"}, {"frequency_cm-1": 203, "symmetry": "Ag", "relative_intensity": null, "raman_active": true, "kinetic_energy": "S 79%, Si 18%", "motion": "bends Si₂S₆ groups"}, {"frequency_cm-1": 223, "symmetry": "Bu (⊥ b)", "relative_intensity": 9, "raman_active": false, "kinetic_energy": "S 91%", "motion": "bends Si₂S₆ groups"}, {"frequency_cm-1": 239, "symmetry": "Bg", "relative_intensity": null, "raman_active": true, "kinetic_energy": "S 67%, Si 33%", "motion": "bends Si₂S₆ groups"}, {"frequency_cm-1": 243, "symmetry": "Bu (⊥ b)", "relative_intensity": 0, "raman_active": false, "kinetic_energy": "S 87%", "motion": "bends Si₂S₆ groups"}, {"frequency_cm-1": 278, "symmetry": "Ag", "relative_intensity": null, "raman_active": true, "kinetic_energy": "S 76%, Si 24%", "motion": "bends Si₂S₆ groups"}, {"frequency_cm-1": 349, "symmetry": "Bg", "relative_intensity": null, "raman_active": true, "kinetic_energy": "Si 55%, S 45%", "motion": "stretches Si–S antisymmetrically"}, {"frequency_cm-1": 379, "symmetry": "Bu (⊥ b)", "relative_intensity": 11, "raman_active": false, "kinetic_energy": "S 89%", "motion": "stretches Si–S"}, {"frequency_cm-1": 396, "symmetry": "Ag", "relative_intensity": null, "raman_active": true, "kinetic_energy": "S 98%", "motion": "stretches Si–S symmetrically"}, {"frequency_cm-1": 491, "symmetry": "Bu (⊥ b)", "relative_intensity": 100, "raman_active": false, "kinetic_energy": "Si 55%, S 45%", "motion": "stretches Si–S"}, {"frequency_cm-1": 491, "symmetry": "Au (∥ b)", "relative_intensity": 25, "raman_active": false, "kinetic_energy": "Si 67%, S 33%", "motion": "stretches Si–S"}, {"frequency_cm-1": 559, "symmetry": "Ag", "relative_intensity": null, "raman_active": true, "kinetic_energy": "Si 65%, S 35%", "motion": "stretches Si–S symmetrically"}, {"frequency_cm-1": 589, "symmetry": "Ag", "relative_intensity": null, "raman_active": true, "kinetic_energy": "Si 65%, S 35%", "motion": "stretches Si–S antisymmetrically"}, {"frequency_cm-1": 591, "symmetry": "Bu (⊥ b)", "relative_intensity": 82, "raman_active": false, "kinetic_energy": "Si 65%, S 35%", "motion": "stretches Si–S antisymmetrically"}]}, "ground_state": {"method": "r²SCAN+rVV10", "program": "dft", "energy_above_hull_meV_per_atom": 0, "magnetic_order": "none"}, "notes_on_the_results": {"notes": ["The second strongest line, at 591 cm⁻¹, is 82% as strong as the strongest, so a small error could make them change places.", "The Born charges, as means over directions and each element's atoms, are 1.23 for Rb, 2.37 for Si and −1.61 for S. A line's dipole needn't follow from the mean Born charges, since their principal values run from 1.27 to 3.24 for Si and from −2.55 to −0.83 for S."]}, "run_times": {"this_property": ["r²SCAN+rVV10 finite-difference Γ-point phonons with their ground state (12 atoms, 36 k-points): 64 s on 16 vCPUs (AMD EPYC).", "r²SCAN DFPT permittivity and Born charges with their ground state (12 atoms, 36 k-points, further k-points of its own for the field's response): 19 s on 16 vCPUs (AMD EPYC).", "Together these used 22 vCPU-minutes."]}}